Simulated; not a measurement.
{"step": "Al(C2H5)3* + RhCl3* → Al(C2H5)3Cl* + RhCl2*", "face": "RhAl(110)", "about": "Part of a network of reactions for the thermal atomic layer deposition of RhAl on itself. The slab was cut from the crystal at rev-vdW-DF2's lattice (a = 2.990 Å), and is 6.4 Å thick, with its lowest 50% of atoms held and Al and Rh outermost. In rev-vdW-DF2 it had the lowest surface energy of 8 endings of 5 low-index faces that aren't polar, each in its smallest cell, at chemical potentials midway between those of the film's equilibria with its two neighbouring solids. In rev-vdW-DF2's tests of this slab with Cl, CO and an adatom, a finer k-mesh than the energies' moved an energy of adsorption by up to 0.04 eV (2.3%), a wider cell (where the site was the same) by 0.009 eV (0.5%), and more held layers by 0.06 eV (3.7%), where the percentages are of those energies' mean size.", "method": "Plane-wave PAW DFT in our DFT code. rev-vdW-DF2 made the structures and vibrations, from starts that learned potentials proposed, and r²SCAN+rVV10, optB88-vdW and RPBE are single points on those structures. optB88-vdW is close kin to rev-vdW-DF2, so their agreement shows little, and RPBE has no dispersion, so it binds large fragments too weakly. A star marks what is adsorbed. Each fragment is alone in its cell on a clean face, where a film that grows is crowded and rough. Energies are electronic, with no zero-point energy unless they say so. The slab is Al56Rh56, with its lowest 56 atoms held, in a cell of 1.77 nm² by 27.5 Å, with a dipole correction. Its k-mesh is 2×2 shifted for structures and 2×2 shifted for energies, which are extrapolated from a Gaussian smearing of 0.2 eV. Each energy had a search for lower electronic states. rev-vdW-DF2's also tested for a magnet, and the other methods have spin only where it found one. Wavenumbers are with the slab held still, so by the reduced mass the stretch of a bond to one of its atoms is too low, by up to about half where that atom is much the lighter. Reactants and products are each at their lowest found, and apart, from runs that aren't among those timed here. For a metal complex that any cycle doses, a whole silane, H2, O2, O3 and N2O, that is only among the forms in which it lands from the gas. Atoms count as bonded within 1.22 times the sum of their covalent radii plus 0.1 Å, and hollows of different stacking aren't told apart.", "search": "The learned potential PET-MAD began 36 scans and 80 guesses with the bonds half made, and refined the lowest. Another learned potential climbed from 32 copies of the lowest tops. DFT tried 1 of the lowest paths, and a lower one may exist. Moves between sites and conformers are taken to be faster than the step. One calculator jumped between all these structures, which is the likely cause of any warning on its trajectory's energy.", "known_errors": ["Against 15 barriers of small molecules on Ru, Rh, Ir and NiAl, derived from measurements (three are those of functionals that match molecular beams, one of them RPBE), the mean absolute error was 0.41 eV (46% of the mean size) in rev-vdW-DF2, 0.50 (55%) in r²SCAN+rVV10, 0.35 (39%) in optB88-vdW and 0.16 (18%) in RPBE. On average rev-vdW-DF2 put the 7 from the gas 0.56 eV (77%) too low, the 5 splittings on the surface 0.29 eV (31%) too low and the 3 recombinations 0.28 eV (22%) too high. In rev-vdW-DF2, 29 differences between them of over 0.2 eV (0.87 on average) were 58% off, and 86% had the right sign. So rev-vdW-DF2 missed our pass mark (0.2 eV and 25%, with differences under 50% off and 85% right in sign). RPBE met it. Trends between faces are barely tested. No measured case had a halogen, a precursor or a large ligand, or was on Mo or a silicide.", "In all 26 whole reactions that were checked against tabulated enthalpies (of metal halides, carbonyls and RuO₄), all four methods put the way from the gaseous precursor to the film too far uphill, by a mean 1.6 to 1.9 eV a molecule (47% to 57% of the mean size). Their spread doesn't show this error, and how it's shared among the steps is unknown.", "A random 162 steps were searched again on PET-MAD alone, about three times as hard and from another seed. In rev-vdW-DF2 its top was over 0.1 eV lower (about 14% of a typical barrier) in 24, and that much higher in 11. Only 10 of the lower ones were converged saddles that lead to the products, and those were at most 0.5 eV lower.", "As a test of the program alone, VASP made r²SCAN+rVV10 single points on the same structures for 1099 steps of smaller fragments without spin. Its barriers differed from our DFT code's by a mean 0.004 eV (0.6% of their mean size), and by at most 0.03."], "outcome": "On the lowest proposed path DFT couldn't converge this step's saddle, so the barrier is only an estimate, which may be too high or too low. The top is no stationary point: DFT relaxed it with its reacting coordinates held where PET-MAD's path was highest, and with springs on any other bond within the adsorbate that was about to part. Its distances from the slab were held too, as a first relaxation slid away from that point or was otherwise unsound. ", "reaction_energy_eV": {"rev-vdW-DF2": -0.31, "r²SCAN+rVV10": -0.19, "optB88-vdW": -0.43, "RPBE": -0.74, "range": "0.55 eV, 132% of their mean size (0.24 eV without RPBE)", "signs": "agree"}, "in_rev-vdW-DF2": {"apart": {"Al(C2H5)3*": "Al to 1 Al and 2 Rh; C to 1 Rh", "RhCl3*": "Rh to 2 Al and 1 Rh; Cl to 1 Rh; Cl to 1 Al and 1 Rh (×2)", "Al(C2H5)3Cl*": "C to 1 Rh; Cl to 1 Rh", "RhCl2*": "Rh to 2 Al and 2 Rh; Cl to 1 Rh (×2)"}, "at_the_top": {"bonds_to_the_slab_Å": {"Al1–Rh(s)": [2.63, 2.64], "Al1–Al(s)": [2.95, 3.14], "C16–Rh(s)": [2.2], "Rh23–Al(s)": [2.45, 2.52], "Rh23–Rh(s)": [2.64], "Cl24–Al(s)": [2.45], "Cl25–Al(s)": [2.58], "Cl25–Rh(s)": [2.59], "Cl26–Al(s)": [2.44], "Cl26–Rh(s)": [2.77]}, "own_bonds_Å": {"Al1–C2": 2.03, "C2–C5": 1.53, "Al1–C9": 2.22, "C9–C12": 1.57, "Al1–C16": 2.43, "Al1–H17": 1.98, "C16–C19": 1.53, "Al1–Cl24": 2.24, "Rh23–Cl25": 2.33, "Rh23–Cl26": 2.33}, "bader_charge_e": -1.78, "bader_charges_e": {"Al1": 2.16, "C2": -0.61, "C5": 0.03, "C9": -0.5, "C12": 0.02, "C16": -0.25, "C19": 0.02, "Rh23": -0.38, "Cl24": -0.85, "Cl25": -0.55, "Cl26": -0.59}, "work_function_eV": {"clean": 5.02, "with_it": 4.78}, "d_band_centre_of_the_bonded_atoms_when_clean_eV": -1.62, "largest_move_of_a_slab_atom_Å": 0.3, "structure_Å": "Al1 0.00 0.00 2.18; C2 1.26 -0.92 3.47; H3 2.28 -0.65 3.13; H4 1.18 -0.47 4.48; C5 1.19 -2.45 3.58; H6 0.28 -2.79 4.10; H7 2.05 -2.86 4.13; H8 1.19 -2.93 2.59; C9 -1.69 -1.38 2.60; H10 -1.24 -2.38 2.60; H11 -2.67 -1.48 2.10; C12 -1.97 -0.96 4.08; H13 -2.54 -1.77 4.56; H14 -2.59 -0.05 4.13; H15 -1.06 -0.79 4.67; C16 1.67 1.77 2.10; H17 1.17 1.36 3.01; H18 1.24 2.79 2.12; C19 3.13 1.89 2.55; H20 3.21 2.40 3.52; H21 3.75 2.53 1.86; H22 3.64 0.92 2.64; Rh23 -5.16 4.74 1.87; Cl24 -1.32 1.78 2.52; Cl25 -7.29 3.81 2.13; Cl26 -3.39 6.22 2.15; Al(s) 1.39 -1.75 -0.03; Al(s) -1.10 1.76 0.08; Rh(s) 1.40 0.85 0.12; Rh(s) -1.08 -0.88 -0.06; Al(s) -3.53 5.12 -0.02; Al(s) -5.95 3.38 -0.02; Rh(s) -6.05 6.11 -0.21; Rh(s) -8.44 4.37 -0.13; Rh(s) -3.58 7.79 -0.13"}}, "notes": ["Whatever has over nine atoms other than H is in a wider cell than the rest. Each energy is taken against its own cell's clean slab."], "run_times": ["a search for a fragment's poses with the learned potential PET-MAD (134 atoms): 1,546 s on 16 vCPUs (AMD EPYC).", "a search for a step's saddles with the learned potential PET-MAD (138 atoms): 5,022 s on 16 vCPUs (AMD EPYC).", "rev-vdW-DF2 search for a saddle and its ends in our DFT code, with the learned potential PET-MAD choosing the steps (138 atoms): 1,336 s on 16 vCPUs (AMD EPYC).", "rev-vdW-DF2 relaxation of a slab in our DFT code (112 atoms): 67 s on 16 vCPUs (AMD EPYC).", "rev-vdW-DF2 single point on a slab in our DFT code, with a search for lower electronic states, 3 runs (112 to 138 atoms): 45 to 396 s each on 16 vCPUs (AMD EPYC).", "r²SCAN+rVV10 single point on a slab in our DFT code, with a search for lower electronic states, 2 runs (112 to 138 atoms): 139 to 438 s each on 16 vCPUs (AMD EPYC, Intel Xeon).", "optB88-vdW single point on a slab in our DFT code, with a search for lower electronic states, 2 runs (112 to 138 atoms): 38 to 89 s each on 16 vCPUs (AMD EPYC).", "RPBE single point on a slab in our DFT code, with a search for lower electronic states, 2 runs (112 to 138 atoms): 48 to 81 s each on 16 vCPUs (AMD EPYC, Intel Xeon).", "searches for saddles and their ends with a learned potential, and not DFT (138 atoms): 53 s on one shared H100.", "rev-vdW-DF2 relaxation of a held top in our DFT code, with the learned potential PET-MAD choosing the steps (138 atoms): 122 s on 16 vCPUs (AMD EPYC).", "rev-vdW-DF2 force constants of an adsorbate by finite differences in our DFT code, 5 runs (138 atoms): 982 to 3,782 s each on 16 vCPUs (AMD EPYC, Intel Xeon)."]}